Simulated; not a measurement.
{"formula": "Rb2MnTe2", "space_group": "Ibam", "property": "infrared spectrum", "method": {"name": "r²SCAN+rVV10, from the harmonic vibrations at Γ and the Born charges, with those charges from Berry phases, and with the electronic permittivity in HSE06", "program": "dft", "known_error": "In our tests of r²SCAN on 200 measured infrared and Raman lines of 41 crystals, half of the frequencies were within 1.6% and nine in ten within 7%, soft ones worst, but no intensity was compared with a measurement; none of those tests was on a magnet."}, "notes": ["By symmetry, the optical modes are 4Ag + 5B1g + 3B2g + 3B3g, seen in Raman spectra alone; 2B1u + 4B2u + 4B3u, seen in infrared spectra alone; and 2Au, seen in neither.", "Only a few kinds of bond are examined in naming a mode's motion, so it may also stretch others.", "The lines are at their harmonic, transverse frequencies. Stability away from Γ wasn't calculated. Intensities are areas, averaged over directions and for a mole of the formula as it's written. A relative one has the largest as 100, and is null where symmetry forbids the line. Brackets give the direction of the field that is absorbed. Only the main shares of the kinetic energy are given.", "The values leave out spin–orbit coupling.", "The remaining notes are on the crystal's structure and ground state.", "Without a U, the gap in r²SCAN+rVV10 of a compound with moments on an open d shell can be several times too narrow.", "With spin–orbit coupling a gap in r²SCAN+rVV10 is usually too narrow, so it needn't be nearer the real one than the gap without.", "r²SCAN+rVV10 can choose the wrong magnetic order, or give one to a crystal that really has none."], "caution": "Some of these results are doubtful; see the notes after them.", "structure": {"cell": {"a": 7.63, "b": 14.612, "c": 6.951}, "sites": [["Rb", "8j", 0.173, 0.3558, 0], ["Mn", "4a", 0, 0, 0.25], ["Te", "8j", 0.1921, 0.105, 0]], "relaxed_in": "r²SCAN+rVV10", "starting_structure": "a measured one from the Crystallography Open Database"}, "values": {"infrared_active_lines": 10, "strongest_line_cm-1": 175, "its_intensity_km_per_mol": 159, "total_intensity_km_per_mol": 396, "highest_polar_longitudinal_frequency_cm-1": 201, "lines": [{"frequency_cm-1": 43, "symmetry": "B1g", "relative_intensity": null, "raman_active": true, "kinetic_energy": "Te 88%"}, {"frequency_cm-1": 50, "symmetry": "Ag", "relative_intensity": null, "raman_active": true, "kinetic_energy": "Te 57%, Rb 43%"}, {"frequency_cm-1": 56, "symmetry": "B3u (∥ a)", "relative_intensity": 0, "raman_active": false, "kinetic_energy": "Rb 75%, Te 18%"}, {"frequency_cm-1": 56, "symmetry": "B3g", "relative_intensity": null, "raman_active": true, "kinetic_energy": "Rb 67%, Te 31%"}, {"frequency_cm-1": 58, "symmetry": "B1g", "relative_intensity": null, "raman_active": true, "kinetic_energy": "Rb 80%, Te 16%"}, {"frequency_cm-1": 59, "symmetry": "B2u (∥ b)", "relative_intensity": 3, "raman_active": false, "kinetic_energy": "Rb 54%, Te 46%"}, {"frequency_cm-1": 65, "symmetry": "B2g", "relative_intensity": null, "raman_active": true, "kinetic_energy": "Te 50%, Rb 43%"}, {"frequency_cm-1": 69, "symmetry": "Au", "relative_intensity": null, "raman_active": false, "kinetic_energy": "Rb 90%"}, {"frequency_cm-1": 70, "symmetry": "B3u (∥ a)", "relative_intensity": 17, "raman_active": false, "kinetic_energy": "Te 66%, Rb 34%"}, {"frequency_cm-1": 70, "symmetry": "B2u (∥ b)", "relative_intensity": 2, "raman_active": false, "kinetic_energy": "Te 53%, Rb 36%"}, {"frequency_cm-1": 71, "symmetry": "Ag", "relative_intensity": null, "raman_active": true, "kinetic_energy": "Rb 81%, Te 19%"}, {"frequency_cm-1": 74, "symmetry": "B1g", "relative_intensity": null, "raman_active": true, "kinetic_energy": "Rb 86%"}, {"frequency_cm-1": 80, "symmetry": "B1u (∥ c)", "relative_intensity": 24, "raman_active": false, "kinetic_energy": "Rb 64%, Te 28%"}, {"frequency_cm-1": 82, "symmetry": "B3g", "relative_intensity": null, "raman_active": true, "kinetic_energy": "Te 49%, Rb 31%, Mn 20%"}, {"frequency_cm-1": 85, "symmetry": "B2g", "relative_intensity": null, "raman_active": true, "kinetic_energy": "Rb 56%, Te 28%, Mn 16%"}, {"frequency_cm-1": 86, "symmetry": "Ag", "relative_intensity": null, "raman_active": true, "kinetic_energy": "Rb 75%, Te 25%"}, {"frequency_cm-1": 90, "symmetry": "B3u (∥ a)", "relative_intensity": 19, "raman_active": false, "kinetic_energy": "Rb 55%, Te 40%"}, {"frequency_cm-1": 90, "symmetry": "B2u (∥ b)", "relative_intensity": 27, "raman_active": false, "kinetic_energy": "Rb 74%, Te 24%"}, {"frequency_cm-1": 91, "symmetry": "B1g", "relative_intensity": null, "raman_active": true, "kinetic_energy": "Te 62%, Rb 21%, Mn 16%"}, {"frequency_cm-1": 115, "symmetry": "Au", "relative_intensity": null, "raman_active": false, "kinetic_energy": "Te 90%"}, {"frequency_cm-1": 128, "symmetry": "Ag", "relative_intensity": null, "raman_active": true, "kinetic_energy": "Te 98%"}, {"frequency_cm-1": 161, "symmetry": "B3g", "relative_intensity": null, "raman_active": true, "kinetic_energy": "Mn 78%, Te 20%", "motion": "stretches Mn–Te"}, {"frequency_cm-1": 162, "symmetry": "B2g", "relative_intensity": null, "raman_active": true, "kinetic_energy": "Mn 76%, Te 22%", "motion": "stretches Mn–Te"}, {"frequency_cm-1": 175, "symmetry": "B1u (∥ c)", "relative_intensity": 100, "raman_active": false, "kinetic_energy": "Mn 81%, Te 19%", "motion": "stretches Mn–Te"}, {"frequency_cm-1": 188, "symmetry": "B3u (∥ a)", "relative_intensity": 26, "raman_active": false, "kinetic_energy": "Mn 77%, Te 22%", "motion": "stretches Mn–Te"}, {"frequency_cm-1": 192, "symmetry": "B2u (∥ b)", "relative_intensity": 30, "raman_active": false, "kinetic_energy": "Mn 76%, Te 24%", "motion": "stretches Mn–Te"}, {"frequency_cm-1": 196, "symmetry": "B1g", "relative_intensity": null, "raman_active": true, "kinetic_energy": "Mn 76%, Te 23%", "motion": "stretches Mn–Te"}]}, "ground_state": {"method": "r²SCAN+rVV10", "program": "dft", "energy_above_hull_meV_per_atom": 0, "magnetic_order": "antiferromagnetic"}, "notes_on_the_results": {"notes": ["Those differ slightly, which adds to the error of any difference between the runs, and can by itself fail a check.", "The field's k-mesh was a little too coarse. So HSE06's response is corrected by half of the change that PBEsol+U shows from that mesh to a converged one, since HSE06's electronic permittivity changed by about that share in our tests. Uncorrected, the mean electronic permittivity is 4.10. In our tests HSE06's electronic permittivity was 5% below the measured one in MnO, and 7 to 25% below PBEsol+U's in four oxides.", "The Born charges, as means over directions and each element's atoms, are 1.14 for Rb, 1.46 for Mn and −1.87 for Te. A line's dipole needn't follow from the mean Born charges, since their principal values run from 1.03 to 2.30 for Mn and from −2.24 to −1.15 for Te."]}, "run_times": {"this_property": ["r²SCAN+rVV10 finite-difference Γ-point phonons with their ground state (10 atoms, 48 k-points, spin-polarised): 3.1 min on 16 vCPUs (AMD EPYC).", "r²SCAN+rVV10 single point with Berry-phase polarisation, 11 runs (10 atoms, 5×5×5 k-mesh, spin-polarised): 21 to 41 s each on 16 vCPUs, summing to 5.7 min.", "HSE06 single point (10 atoms, 16 k-points, spin-polarised): 50 s on 16 vCPUs (Intel Xeon).", "HSE06 DFPT permittivity and Born charges with their ground state (10 atoms, 16 k-points, spin-polarised): 27 min on 32 vCPUs (AMD EPYC).", "PBEsol+U single point, 2 runs (10 atoms, spin-polarised): 15 s (32 k-points) and 21 s (120 k-points) on 4 vCPUs (AMD EPYC).", "PBEsol+U single point with band energies (10 atoms, 120 k-points, bands at 31 k-points, spin-polarised): 17 s on 16 vCPUs (AMD EPYC).", "PBEsol+U single point with band energies (10 atoms, 120 k-points, bands at 13 k-points, spin-polarised): 26 s on 4 vCPUs (AMD EPYC).", "PBEsol+U DFPT permittivity and Born charges with their ground state (10 atoms, 16 k-points, spin-polarised): 82 s on 16 vCPUs (AMD EPYC).", "PBEsol+U DFPT permittivity and Born charges with their ground state (10 atoms, 48 k-points, further k-points of its own for the field's response, spin-polarised): 51 s on 16 vCPUs (AMD EPYC).", "Together these used 18 vCPU-hours."]}}